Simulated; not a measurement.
{"title": "AsH* → As* + H*, bridging neighbouring atoms of two dimers in one row (Ge and Ge) on Ge(001)-2×1", "sort": "decomposition of an adsorbed fragment", "process": "epitaxy on Ge from the vapour, or its doping, pretreatment or contamination", "equation": "AsH* → As* + H*", "surface": "Ge(001)-2×1: rows of dimers, eight to a cell. It is clean but for the reacting site. The site is neighbouring atoms of two dimers in one row (Ge and Ge), which the group bridges. In the equation, * marks a group on the surface.", "series": [{"series": "decomposition of an adsorbed fragment, as the reaction changes (crystal: Ge; face: (001)-2×1; cover of the other sites: none; bridging neighbouring atoms of two dimers in one row (Ge and Ge))", "what_changes": "the reaction", "here": "AsH* → As* + H*"}, {"series": "decomposition of an adsorbed fragment, as the crystal changes (reaction: AsH* → As* + H*; face: (001)-2×1; cover of the other sites: none; site: neighbouring atoms of two dimers in one row, bridged)", "what_changes": "the crystal", "here": "Ge, bridging neighbouring atoms of two dimers in one row (Ge and Ge)"}, {"series": "decomposition of an adsorbed fragment, as the site changes (reaction: AsH* → As* + H*; crystal: Ge; face: (001)-2×1; cover of the other sites: none)", "what_changes": "the site", "here": "bridging neighbouring atoms of two dimers in one row (Ge and Ge)"}], "method": {"slab": "The slab has 7 atomic layers, and was built at the bulk's r²SCAN+rVV10 lattice constants. Its lowest two layers are held, as is the underside's ending of H. The top's reconstruction and cover were chosen, and weren't tested against others. For this record DFT relaxed all but the 64 held atoms of the slab's 146 (Ge₁₁₂AsH₃₃), in a periodic cell of 16.00 by 16.00 Å at 90° (2.56 nm²) that is 25 Å high.", "dft": "Plane-wave PAW DFT in our DFT code, with a cutoff of 510 eV (around which the plane waves fade out), the single k-point (0.25, 0.25), Gaussian smearing of 0.02 eV and a dipole correction. Structures were converged on r²SCAN+rVV10's own forces, to 0.03 eV/Å unless a doubt says otherwise, by our optimiser, in which a learned potential only chooses the next point. Each energy is then a single point with a search for lower electronic states, magnetic ones included. The values in HSE06-D3(BJ), rev-vdW-DF2 and RPBE are such single points on r²SCAN+rVV10's structures, and not those methods' own minima or saddles. RPBE has no dispersion term, so can put a state that dispersion binds, as it does a large adsorbed molecule, far too high.", "search": "Paths were searched with the potential PET-MAD (PET-MAD-S 1.6, learned from r²SCAN without spin), with D3(BJ) added. From 4 choices of reacting atoms it relaxed 100 poses with the bonds half made, tried to climb from 6 of them to saddles, and drove the bonds from 10 other starts, and found 4 paths, repeats included. The choices were of these sorts: the group's H moves to a surface Ge atom that is bonded to its site; the group's H moves to a surface Ge atom that is three or more bonds from its site. One of the lowest paths was then tried in DFT. Each saddle has a negative curvature in DFT, and was followed down on both sides. A lower path, or another reaction altogether, may exist.", "zero_point_terms": "They are harmonic, from the vibrations of 8 atoms at and around the reacting bonds, with all the others held. Each is for r²SCAN+rVV10's own states, and needn't suit a method whose value is between others. ", "warnings": "The optimiser's points go through the program's interface for dynamics, which can warn of a trajectory's energy whenever the search jumps to an unrelated structure. A real change of electronic state at a given structure shows against its single point, and is then listed as a doubt."}, "known_errors": ["This sort of step missed our check against measurements. Against a barrier that we estimated from the measured lifetime of SiH₃ on Si(001) and an assumed prefactor, with zero-point terms added and the lowest of our mechanisms, r²SCAN+rVV10 was 0.34 eV too low (36% of its size). On the same structures the error was 0.34 eV (37%) in HSE06-D3(BJ), 0.53 eV (56%) in rev-vdW-DF2, 0.40 eV (43%) in RPBE.", "In 94 random steps of this kind, a second search with two to four times the tries found a path more than 0.1 eV lower, or one with no barrier, in 6, where barriers averaged 1.0 eV. Six slower ones hadn't ended, and neither search can find a mechanism that wasn't among its routes.", "On our structures, mostly of non-metals, VASP's single points repeated 133 of r²SCAN+rVV10's barriers to 0.008 eV on average (1% of their mean size), and 159 reaction energies to 0.012 eV (1%). A finer k-mesh moved such values by under 0.01 eV on average (under 1%), and by 0.17 eV at most.", "Energies are electronic ones, extrapolated to no smearing, with no zero-point, thermal or entropy terms and no spin–orbit coupling. They hold for this slab and coverage, and the slab's size wasn't varied for this case."], "doubts": ["Some of these results are doubtful; see the notes after them."], "reacting_bonds": {"site_and_mechanism": "the group's H moves to a surface Ge atom that is three or more bonds from its site", "bonds_to_form": ["H146–Ge10"], "bonds_to_break": ["As145–H146"]}, "outcome": "One saddle was found on the path.", "values": [{"quantity": "barrier, with further reactions", "definition": "The energy of the saddle less that of the surface before the step. The path itself starts 0.10 eV above the latter, and no barrier between those two was calculated. It isn't that of the equation as written, since other bonds have changed too (in the saddle, Ge15–As145 parted).", "eV": {"r²SCAN+rVV10": 1.13, "HSE06-D3(BJ)": 1.22, "rev-vdW-DF2": 1.07, "RPBE": 1.21}, "agreement": "The slab's 3 methods with dispersion span 0.15 eV, or 13% of r²SCAN+rVV10's value.", "zero_point_term_to_add_eV": {"r²SCAN+rVV10": -0.11}}, {"quantity": "reverse barrier, with further reactions", "definition": "The energy of the saddle less that of the path's end. It isn't that of the equation as written, since other bonds have changed too (in the saddle, Ge15–As145 parted).", "eV": {"r²SCAN+rVV10": 1.5, "HSE06-D3(BJ)": 1.52, "rev-vdW-DF2": 1.33, "RPBE": 1.4}, "agreement": "The slab's 3 methods with dispersion span 0.19 eV, or 13% of r²SCAN+rVV10's value.", "zero_point_term_to_add_eV": {"r²SCAN+rVV10": -0.11}}, {"quantity": "reaction energy", "definition": "The energy of the path's end less that of the surface before the step. It's negative where the step releases energy. The product is the minimum in which this path ends, and may not be the lowest.", "eV": {"r²SCAN+rVV10": -0.37, "HSE06-D3(BJ)": -0.3, "rev-vdW-DF2": -0.26, "RPBE": -0.18}, "agreement": "The slab's 3 methods with dispersion agree on the sign, and span 0.11 eV, or 30% of r²SCAN+rVV10's value. RPBE, without dispersion, has the same sign as r²SCAN+rVV10.", "zero_point_term_to_add_eV": {"r²SCAN+rVV10": 0.0}}], "notes": ["A separate search over sites and conformers found no product of this equation alone that lies more than 0.05 eV below this path's.", "No rate is given, since the barrier or the vibrations that were calculated don't support one.", "HSE06-D3(BJ)'s values are less sure, since the program warned of the saddle (dispersion reference change)."], "states": {"about": "All of these are r²SCAN+rVV10's, unless a key names another method. An atom's number is its place in the cell, and a bonded neighbour is any atom within about 1.3 times the sum of the covalent radii, which at a saddle can be a mere contact. Energies count from the surface before the step, with any arriving gas far away. An imaginary wavenumber is from DFT's curvature along a direction that the optimiser's model gave, so its size is a lower limit. Stiff vibrations are the harmonic ones above 1300 cm⁻¹, of the atoms around the reacting bonds alone. Bader's charges are left out where their basins were doubtful, and on a slab with covalent bonds between like atoms, where their signs can mislead. Löwdin's are on another scale, and are too positive by the electrons that their orbitals miss, as their mean shows. Atoms' moments are Hirshfeld's. A slab's gap and edges are those of the whole thin slab at its k-points, surface states and underside included, so they aren't the material's own. Those points omit Γ, so they can overstate even the slab's gap, and serve only to compare states. The dipole is the whole cell's, and is positive where its positive end is on top.", "in_order": [{"state": "the surface before the step", "is": "a minimum", "energy_eV": 0.0, "lengths_Å": {"H146–Ge10": 4.51, "As145–H146": 1.53}, "stiff_vibrations_per_cm": [2112], "bonded_neighbours_Å": {"Ge10": "Ge22 2.44, Ge26 2.44, Ge9 2.53", "As145": "H146 1.53, Ge11 2.56, Ge15 2.60", "H146": "As145 1.53"}, "loewdin_charges_e": {"Ge10": 0.2, "As145": 0.01, "H146": 0.02, "mean of all atoms": 0.03}, "gap_eV": {"r²SCAN+rVV10": 0.65, "HSE06-D3(BJ)": 1.0}, "band_edges_from_the_vacuum_eV": {"r²SCAN+rVV10": {"highest_filled": -5.07, "lowest_empty": -4.42}, "HSE06-D3(BJ)": {"highest_filled": -5.18, "lowest_empty": -4.18}}, "dipole_e_Å": -0.13}, {"state": "the path's start", "is": "a minimum", "energy_eV": 0.1, "lengths_Å": {"H146–Ge10": 3.62, "As145–H146": 1.53}, "other_bonds_since_the_reactants": "Ge15–Ge47 and Ge27–As145 formed, and Ge15–As145 parted"}, {"state": "the saddle", "is": "a saddle", "energy_eV": 1.13, "lengths_Å": {"H146–Ge10": 1.88, "As145–H146": 1.92}, "angles_deg": {"As145–H146–Ge10": 162}, "imaginary_wavenumber_per_cm": 903, "bonded_neighbours_Å": {"Ge10": "H146 1.88, Ge26 2.44, Ge22 2.45, Ge9 2.77", "As145": "H146 1.92, Ge11 2.39, Ge27 2.54", "H146": "Ge10 1.88, As145 1.92"}, "loewdin_charges_e": {"Ge10": 0.03, "As145": 0.05, "H146": -0.02, "mean of all atoms": 0.03}, "moments_muB": {"cell": 2.0, "Ge12": 0.5, "As145": 0.28, "Ge10": 0.22}, "gap_eV": {"r²SCAN+rVV10": 0.37, "HSE06-D3(BJ)": 0.62}, "dipole_e_Å": -0.15, "other_bonds_since_the_reactants": "Ge27–As145 formed, and Ge15–As145 parted"}, {"state": "the path's end", "is": "a minimum", "energy_eV": -0.37, "lengths_Å": {"H146–Ge10": 1.55, "As145–H146": 4.33}, "stiff_vibrations_per_cm": [2019], "bonded_neighbours_Å": {"Ge10": "H146 1.55, Ge22 2.46, Ge26 2.46, Ge9 2.59", "As145": "Ge11 2.47, Ge15 2.47, Ge27 2.50", "H146": "Ge10 1.55"}, "loewdin_charges_e": {"Ge10": 0.06, "As145": 0.03, "H146": -0.03, "mean of all atoms": 0.03}, "gap_eV": {"r²SCAN+rVV10": 0.49, "HSE06-D3(BJ)": 0.78}, "dipole_e_Å": -0.16, "other_bonds_since_the_reactants": "Ge27–As145 formed"}]}, "structures": {"about": "Positions in Å of the reacting groups and the atoms that hold them, with the vacuum along +z. The slab is periodic in its plane, so two bonded atoms may be printed a cell apart. The minima and saddles are r²SCAN+rVV10's.", "the path's start": "Ge9 0.63 8.01 15.73; Ge10 3.02 8.02 14.91; Ge11 9.19 7.93 15.24; Ge15 9.09 12.27 14.87; Ge22 3.92 5.89 14.14; Ge26 3.91 10.16 14.13; Ge27 8.05 10.26 13.97; As145 7.70 9.45 16.34; H146 6.44 8.72 15.89", "the saddle": "Ge9 0.89 8.04 15.89; Ge10 3.59 8.08 15.28; Ge11 8.80 7.91 15.23; Ge15 9.01 12.15 14.93; Ge22 3.95 5.96 14.11; Ge26 3.90 10.14 14.01; Ge27 7.91 10.15 14.03; As145 7.05 9.19 16.23; H146 5.33 8.38 15.92", "the path's end": "Ge9 0.66 8.01 15.81; Ge10 3.21 8.00 15.36; Ge11 8.86 8.09 15.24; Ge15 9.04 11.84 15.19; Ge22 3.84 5.94 14.17; Ge26 3.87 10.04 14.17; Ge27 8.00 9.93 13.75; As145 7.71 10.04 16.22; H146 3.92 8.00 16.73"}, "notes_on_the_results": {"doubts": ["As relaxed, the path's start differs from the surface as it was built and described: it has gained 1 Ge–As bond and has lost 1 Ge–As bond.", "By the path's start, Ge15–As145 parted too. The equation doesn't show that, and the energies include it.", "The total spin changes between the path's start and the saddle. The crossing between the spin states wasn't calculated, and may lie higher or slow the step.", "The total spin changes between the saddle and the path's end. The crossing between the spin states wasn't calculated, and may lie higher or slow the step.", "The program warned of the electronic state or energy of the saddle (uncompensated moments)."]}, "run_times": ["relaxations with the learned potential PET-MAD and D3(BJ) (146 atoms): 68 s on 8 vCPUs (AMD EPYC).", "r²SCAN+rVV10 relaxation in our DFT code, with the learned potential PET-MAD choosing the steps, 4 runs (146 atoms): 120 to 799 s each on 16 vCPUs (AMD EPYC, Intel Xeon).", "r²SCAN+rVV10 single point in our DFT code, with a search for lower electronic states, 10 runs (146 atoms): 299 to 1,003 s each on 16 vCPUs (AMD EPYC, AMD EPYC 9755, Intel Xeon).", "search for the step's paths with the learned potential PET-MAD and D3(BJ) (146 atoms): 2,676 s on 16 vCPUs (AMD EPYC).", "r²SCAN+rVV10 search for saddles and their ends in our DFT code, with the learned potential PET-MAD choosing the steps, 2 runs (146 atoms): 1,934 to 7,630 s each on 16 vCPUs (AMD EPYC, Intel Xeon).", "rev-vdW-DF2 single point in our DFT code, with a search for lower electronic states (146 atoms): 140 s on 16 vCPUs (AMD EPYC).", "RPBE single point in our DFT code, with a search for lower electronic states (146 atoms): 166 s on 16 vCPUs (AMD EPYC).", "HSE06-D3(BJ) single point in our DFT code, with a search for lower electronic states (146 atoms): 36 s on one H100.", "rev-vdW-DF2 single points on 2 structures in our DFT code, with a search for lower electronic states (146 atoms): 889 s on 16 vCPUs (AMD EPYC).", "RPBE single points on 2 structures in our DFT code, with a search for lower electronic states (146 atoms): 617 s on 16 vCPUs (AMD EPYC).", "HSE06-D3(BJ) single points on 2 structures in our DFT code, with a search for lower electronic states (146 atoms): 87 s on one H100.", "r²SCAN+rVV10 force constants by finite differences in our DFT code, 3 runs (146 atoms): 1,100 to 5,134 s each on 16 vCPUs (AMD EPYC, Intel Xeon).", "search for the lowest product with the learned potential PET-MAD and D3(BJ) (146 atoms): 976 s on 16 vCPUs (AMD EPYC)."]}